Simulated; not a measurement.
{"material": "amorphous SiO₂/largely crystalline HfO₂ with an oxide layer of 75% Ta and 25% In", "family": "dipole layers between amorphous silica and largely crystalline hafnia", "design": {"dopant": "In", "codopant": "Ta", "share": 75}, "added_cations_1e14_per_cm2": {"In": 1.81, "Ta": 5.44}, "method": "Learned potentials made this structure. NEP89 quenched the two films, and PET-MAD relaxed them, and then, with every mass set to 25 u, melted the middle of the stack at 5000 K, held it at 3200 K for 4.5 ps, cooled it to 1400 K in 9 ps and then to 100 K, and relaxed it. r²SCAN at 500 eV (PAW, Γ point, dipole correction) then relaxed it for up to 12 steps, towards 0.12 eV/Å. Atoms tagged 0 stayed where the potentials put them, and those tagged 2 moved as one body. The undoped stacks' and crystalline oxides' values were calculated beforehand in the DFT code, with the same PAW files. A threshold shift is the vacuum step of a blank, which is the same stack with a layer of HfO₂, less this stack's.", "check_against_measurements": "This method missed its check: for six elements, differences between mean shifts were 0.32 V off, where 0.25 was allowed and predicting no change gives 0.44. That supports a large change's direction, and not its size. The other quantities are unchecked. No measured shift was compared for In.", "limits": "There is no silicon channel, gate metal or fixed charge, and the layer was put at the interface by hand. The potentials have no explicit long-range electrostatics. PET-MAD's energies favour large dipoles more than r²SCAN's do, so it probably exaggerates differences between layers. The slab's free faces can set its gap. The melt's height is fixed by an assumed volume for each oxide, which the added thickness mostly repeats.", "note": "This is one small glass. Its step scatters from glass to glass by 0.6 to 1.2 V, depending on the layer, so only the mean of many is a prediction. A state's shares are as the DFT code divides it among the atoms, and another division would give other shares.", "zero_of_the_shifts": "The blank only adds HfO₂ to HfO₂, which should shift nothing, yet its vacuum step lies 0.26 ± 0.05 V from that of the stack with no layer, for an unknown cause. So the zero of these shifts is unsure by about that much, and those from the blank were mostly more negative than the measured ones. This layer's mean shift is negative from the blank and positive from the stack with no layer, so the calculation doesn't show which way it moves a threshold.", "threshold_shift_of_all_cells_V": {"mean": -0.148, "standard_error": 0.063, "cells": 125, "mean_from_the_stack_with_no_layer": 0.108}, "r2SCAN": {"vacuum_step_hafnia_less_silica_eV": -1.03, "slab_gap_eV": 3.202, "highest_filled_state_shares": {"O": 0.96, "Si": 0.0, "Hf": 0.03, "Ta": 0.01, "In": 0.0}, "lowest_empty_state_shares": {"O": 0.47, "Si": 0.01, "Hf": 0.02, "Ta": 0.09, "In": 0.4}, "threshold_shift_V": -0.519, "largest_force_left_eV_per_angstrom": 1.212, "dopants": {"In": {"effective_coordination_number": 4.23, "oxygen_bond_angstrom": 2.085, "share_of_its_oxygens_on_Si": 0.12, "share_of_its_oxygens_on_Hf": 0.38}, "Ta": {"effective_coordination_number": 4.59, "oxygen_bond_angstrom": 1.917, "share_of_its_oxygens_on_Si": 0.12, "share_of_its_oxygens_on_Hf": 0.46}}, "Si_O_Si_bridges": 46, "oxygens_on_one_Si": 4, "O_O_bonds": 0}, "structure_from_the_learned_potentials": {"cell_angstrom": [10.5, 10.5, 30.0], "elements": "O O Si O O O O O O O Si O O O Si Si O O Si Si O O Si Si O O Si O Si Si O Si Si Si Si Si O Si Si O Si O Si O O O O O Si O O O O O O Si O O O O O O O Si O O Si O O O O O Hf O O Hf O O O O O Hf Hf Hf O Hf O O O O Hf O O O Hf O O Hf Hf O O O O O O O Hf O O O Hf Hf Hf O O O O O O O O Hf O O O Hf Hf Hf O Hf O Hf O O Hf O O O O Hf Hf Hf O O Ta In O O O O O In Ta Ta O Ta O O O O Ta O Ta O O O O O O O", "tags": "01011101001011010000100101111100011100000000010100001111011111011111100021121221221111222221221111221121121221112112212122112112122221121122122111111111111111111111111111", "positions_angstrom": [[8.918, 8.432, 8.636], [3.502, 0.113, 12.629], [9.775, 1.052, 7.403], [7.888, 10.174, 10.354], [9.722, 8.455, 11.215], [5.618, 0.727, 11.289], [4.837, 8.443, 8.234], [9.578, 5.534, 14.088], [6.283, 1.078, 8.85], [0.777, 1.049, 6.816], [6.596, 7.726, 12.324], [5.702, 6.305, 5.806], [0.986, 10.248, 10.863], [4.816, 6.544, 10.192], [7.134, 6.383, 6.678], [2.961, 1.498, 13.276], [3.78, 4.45, 5.551], [2.109, 9.531, 5.691], [1.842, 8.138, 6.532], [5.511, 2.351, 8.205], [7.616, 7.704, 13.608], [2.535, 3.349, 7.505], [4.111, 5.93, 6.202], [7.896, 3.866, 10.653], [6.579, 3.515, 7.982], [1.094, 8.74, 13.128], [0.623, 1.143, 10.125], [3.816, 4.983, 12.012], [0.161, 9.461, 12.051], [8.483, 8.678, 10.189], [4.159, 5.885, 7.826], [8.142, 3.76, 7.704], [2.794, 3.078, 9.074], [10.472, 1.59, 12.907], [2.438, 4.188, 11.723], [10.014, 4.424, 12.951], [8.94, 2.442, 7.103], [2.239, 0.499, 6.389], [9.228, 8.556, 7.046], [8.087, 7.658, 6.276], [5.133, 6.892, 8.669], [8.111, 5.044, 6.679], [3.501, 2.99, 6.24], [4.367, 2.756, 9.274], [4.866, 2.257, 6.73], [0.19, 2.111, 11.37], [2.849, 6.98, 5.883], [6.376, 4.474, 10.8], [3.508, 9.333, 8.564], [3.264, 0.193, 7.67], [6.653, 6.576, 8.221], [2.259, 8.384, 8.101], [7.353, 7.716, 10.866], [1.067, 4.697, 12.454], [2.845, 2.694, 12.233], [4.564, 10.035, 11.531], [0.204, 7.961, 6.589], [2.273, 4.212, 10.103], [7.707, 2.26, 10.828], [6.176, 9.425, 16.089], [5.405, 8.838, 12.236], [1.391, 1.132, 13.697], [8.663, 4.085, 9.215], [6.909, 0.941, 10.351], [3.739, 9.67, 10.157], [8.892, 4.498, 11.776], [5.216, 5.484, 11.355], [1.934, 1.755, 9.454], [9.922, 2.922, 13.632], [9.102, 10.183, 6.794], [2.8, 1.732, 5.458], [9.939, 0.973, 9.023], [10.286, 7.94, 24.115], [5.088, 10.379, 20.893], [8.23, 5.716, 16.942], [6.785, 2.692, 24.118], [1.488, 7.867, 20.377], [1.538, 3.985, 24.49], [3.285, 1.216, 22.728], [5.022, 7.801, 20.779], [10.284, 9.191, 22.532], [3.286, 2.69, 24.116], [4.886, 1.073, 19.152], [10.231, 8.956, 20.431], [10.457, 10.264, 18.809], [8.528, 6.276, 19.136], [8.536, 1.546, 24.542], [3.285, 6.467, 22.73], [6.787, 6.466, 22.73], [8.534, 9.235, 24.49], [8.536, 5.354, 23.017], [8.591, 10.396, 20.914], [10.286, 6.469, 22.726], [1.534, 1.544, 24.54], [1.518, 1.149, 19.055], [8.421, 5.044, 20.778], [3.152, 10.429, 19.002], [10.324, 3.704, 20.404], [3.286, 7.94, 24.117], [5.035, 1.544, 24.541], [1.464, 10.366, 20.882], [3.529, 7.778, 18.745], [10.285, 1.218, 22.729], [2.295, 3.783, 16.0], [6.764, 7.278, 18.992], [5.036, 6.794, 24.542], [4.989, 6.399, 19.339], [6.785, 9.19, 22.533], [10.285, 3.941, 22.535], [5.504, 9.589, 18.618], [6.816, 8.908, 20.327], [8.675, 1.063, 19.19], [6.787, 7.939, 24.117], [1.57, 5.097, 20.856], [6.636, 4.7, 18.744], [5.031, 3.985, 24.49], [8.532, 3.986, 24.492], [1.684, 6.603, 17.023], [6.786, 1.217, 22.73], [6.812, 1.802, 19.039], [8.538, 6.794, 24.542], [5.035, 0.104, 23.017], [8.589, 7.725, 20.686], [1.596, 2.574, 20.547], [3.285, 3.94, 22.532], [3.245, 3.782, 20.396], [6.783, 3.501, 20.46], [1.534, 0.105, 23.014], [5.038, 5.06, 20.87], [5.035, 5.355, 23.018], [5.035, 9.234, 24.49], [8.534, 0.106, 23.017], [6.785, 3.939, 22.534], [3.685, 1.739, 14.673], [3.294, 9.014, 20.418], [1.534, 9.235, 24.488], [10.264, 2.309, 18.84], [8.576, 2.555, 20.673], [3.286, 9.189, 22.533], [10.286, 2.69, 24.118], [1.447, 6.405, 18.945], [1.535, 5.355, 23.018], [1.534, 6.794, 24.542], [5.025, 1.271, 16.982], [9.419, 9.216, 17.253], [1.79, 9.597, 14.826], [1.903, 1.174, 16.943], [10.028, 7.702, 18.552], [8.581, 0.482, 16.853], [9.748, 0.146, 12.815], [3.25, 5.199, 18.874], [3.276, 5.49, 16.58], [8.218, 6.493, 15.0], [6.65, 4.454, 16.741], [6.833, 1.038, 14.374], [4.792, 8.66, 17.081], [5.878, 6.309, 12.549], [8.05, 9.541, 18.743], [10.311, 5.153, 18.978], [4.799, 4.009, 16.635], [6.786, 0.83, 16.081], [6.733, 5.355, 14.991], [3.283, 2.308, 16.502], [4.941, 2.568, 20.594], [7.316, 2.814, 16.47], [8.585, 8.037, 16.054], [0.388, 9.434, 16.22], [5.048, 6.741, 16.985], [3.4, 9.109, 15.96], [3.314, 2.478, 18.622]]}, "structure_after_r2SCAN": {"cell_angstrom": [10.5, 10.5, 30.0], "elements": "O O Si O O O O O O O Si O O O Si Si O O Si Si O O Si Si O O Si O Si Si O Si Si Si Si Si O Si Si O Si O Si O O O O O Si O O O O O O Si O O O O O O O Si O O Si O O O O O Hf O O Hf O O O O O Hf Hf Hf O Hf O O O O Hf O O O Hf O O Hf Hf O O O O O O O Hf O O O Hf Hf Hf O O O O O O O O Hf O O O Hf Hf Hf O Hf O Hf O O Hf O O O O Hf Hf Hf O O Ta In O O O O O In Ta Ta O Ta O O O O Ta O Ta O O O O O O O", "tags": "01011101001011010000100101111100011100000000010100001111011111011111100021121221221111222221221111221121121221112112212122112112122221121122122111111111111111111111111111", "positions_angstrom": [[8.918, 8.432, 8.636], [3.464, 0.113, 12.599], [9.775, 1.052, 7.403], [7.886, 10.209, 10.354], [9.676, 8.503, 11.224], [5.598, 0.749, 11.279], [4.837, 8.443, 8.234], [9.797, 5.738, 13.883], [6.283, 1.078, 8.85], [0.777, 1.049, 6.816], [6.546, 7.801, 12.191], [5.702, 6.305, 5.806], [0.958, 10.283, 10.881], [4.796, 6.538, 10.184], [7.134, 6.383, 6.678], [2.912, 1.542, 13.125], [3.78, 4.45, 5.551], [2.109, 9.531, 5.691], [1.842, 8.138, 6.532], [5.511, 2.351, 8.205], [7.641, 7.979, 13.373], [2.535, 3.349, 7.505], [4.111, 5.93, 6.202], [7.911, 3.879, 10.655], [6.579, 3.515, 7.982], [1.058, 8.659, 13.072], [0.597, 1.175, 10.139], [3.862, 4.936, 12.006], [0.133, 9.5, 12.069], [8.469, 8.715, 10.168], [4.159, 5.885, 7.826], [8.142, 3.76, 7.704], [2.794, 3.078, 9.074], [10.465, 1.649, 12.907], [2.481, 4.181, 11.626], [10.083, 4.475, 12.864], [8.94, 2.442, 7.103], [2.239, 0.499, 6.389], [9.228, 8.556, 7.046], [8.087, 7.658, 6.276], [5.133, 6.892, 8.669], [8.111, 5.044, 6.679], [3.501, 2.99, 6.24], [4.367, 2.756, 9.274], [4.866, 2.257, 6.73], [0.092, 2.144, 11.343], [2.849, 6.98, 5.883], [6.404, 4.51, 10.788], [3.508, 9.333, 8.564], [3.264, 0.193, 7.67], [6.653, 6.576, 8.221], [2.259, 8.384, 8.101], [7.287, 7.751, 10.736], [1.122, 4.689, 12.35], [2.831, 2.628, 11.941], [4.517, 10.079, 11.492], [0.204, 7.961, 6.589], [2.312, 4.299, 10.011], [7.692, 2.283, 10.826], [6.569, 9.923, 15.681], [5.319, 8.849, 12.163], [1.393, 1.246, 13.598], [8.663, 4.085, 9.215], [6.898, 0.965, 10.357], [3.695, 9.7, 10.135], [8.912, 4.546, 11.743], [5.232, 5.489, 11.342], [1.907, 1.783, 9.459], [9.931, 3.016, 13.61], [9.102, 10.183, 6.794], [2.8, 1.732, 5.458], [9.939, 0.973, 9.023], [10.436, 8.559, 23.631], [5.226, 10.988, 20.416], [8.34, 6.344, 16.608], [6.936, 3.311, 23.634], [1.676, 8.473, 19.822], [1.689, 4.604, 24.005], [3.436, 1.836, 22.244], [5.192, 8.407, 20.297], [10.434, 9.81, 22.048], [3.436, 3.31, 23.631], [5.034, 1.694, 18.693], [10.398, 9.588, 19.961], [10.577, 10.932, 18.411], [8.692, 6.923, 18.695], [8.686, 2.165, 24.058], [3.436, 7.087, 22.246], [6.937, 7.086, 22.245], [8.685, 9.854, 24.006], [8.686, 5.974, 22.533], [8.722, 11.007, 20.436], [10.437, 7.088, 22.242], [1.685, 2.163, 24.056], [1.661, 1.784, 18.6], [8.616, 5.659, 20.306], [3.302, 11.058, 18.534], [10.484, 4.353, 19.923], [3.436, 8.56, 23.633], [5.186, 2.164, 24.057], [1.621, 10.954, 20.41], [3.766, 8.395, 18.214], [10.436, 1.837, 22.245], [2.598, 4.415, 15.374], [6.903, 7.928, 18.467], [5.187, 7.414, 24.058], [5.173, 6.994, 18.884], [6.935, 9.809, 22.049], [10.435, 4.561, 22.051], [5.694, 10.23, 18.168], [6.972, 9.555, 19.836], [8.843, 1.699, 18.748], [6.938, 8.559, 23.632], [1.725, 5.739, 20.337], [6.795, 5.296, 18.372], [5.182, 4.604, 24.006], [8.683, 4.606, 24.008], [1.923, 7.304, 16.364], [6.936, 1.837, 22.246], [6.964, 2.396, 18.622], [8.688, 7.413, 24.058], [5.186, 0.723, 22.533], [8.729, 8.358, 20.203], [1.746, 3.207, 20.09], [3.436, 4.56, 22.048], [3.393, 4.396, 19.911], [6.935, 4.065, 20.034], [1.685, 0.724, 22.53], [5.155, 5.667, 20.396], [5.186, 5.974, 22.533], [5.185, 9.854, 24.006], [8.685, 0.725, 22.532], [6.936, 4.559, 22.05], [3.77, 2.059, 14.364], [3.483, 9.637, 19.922], [1.684, 9.854, 24.004], [10.402, 2.971, 18.382], [8.746, 3.168, 20.229], [3.436, 9.808, 22.048], [10.436, 3.31, 23.634], [1.589, 7.062, 18.408], [1.685, 5.974, 22.533], [1.685, 7.414, 24.058], [5.214, 1.838, 16.537], [9.638, 9.852, 16.747], [1.936, 8.985, 14.824], [1.966, 1.966, 16.572], [10.213, 8.318, 18.099], [8.816, 1.023, 16.235], [9.747, 0.185, 12.851], [3.37, 5.838, 18.337], [3.546, 6.054, 16.114], [8.533, 6.889, 14.668], [6.827, 4.947, 16.344], [6.953, 1.681, 13.963], [5.174, 9.136, 16.655], [5.87, 6.38, 12.506], [8.24, 10.165, 18.24], [10.492, 5.805, 18.465], [5.008, 4.487, 16.269], [6.947, 1.398, 15.649], [7.071, 5.674, 14.608], [3.442, 2.889, 16.044], [5.092, 3.178, 20.162], [7.584, 3.324, 16.172], [9.209, 8.51, 15.474], [0.836, 10.056, 16.148], [5.33, 7.18, 16.533], [3.837, 9.529, 15.489], [3.511, 3.112, 18.184]]}, "run_times": ["melt and quench of 2 cells with the learned potential PET-MAD, 64 runs (170 atoms): 2,376 to 5,275 s each on 4 vCPUs (AMD EPYC, Intel Xeon).", "r²SCAN relaxation, 128 runs (170 atoms): 103 to 959 s each on 16 vCPUs (AMD EPYC, Intel Xeon).", "HSE06 single point, 4 runs (170 atoms): 453 to 756 s each on 16 vCPUs (AMD EPYC, Intel Xeon)."]}